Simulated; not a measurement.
{"formula": "CaFeF5", "space_group": "P2_1/c", "property": "vacancy", "of": {"defect": "F vacancy", "site": ["F", "4e", 0.3867, 0.6004, 0.8089], "charge": 0}, "method": {"name": "r²SCAN+U (U = 2.5 eV on Fe) supercell, relaxed in a fixed cell", "program": "dft", "known_error": ""}, "notes": ["It is in an antiferromagnetic supercell of 84 atoms that repeats every 10.1 Å.", "With a U, the energy of elemental F has a shift that is fitted to measured formation enthalpies.", "In the compound the chemical potential of F is at most its element's, and wherever it is lower, the vacancy costs less by as much.", "Only the neutral defect was calculated, though in a crystal with a gap a charged one may cost less.", "An element's sites are numbered in the order in which the structure lists them.", "The remaining notes are on the crystal's structure and ground state.", "In our tests on five chlorides and bromides, the gap in r²SCAN with a U was up to 1.5 eV too narrow. We have tested no fluoride, whose gap may be several eV too narrow.", "r²SCAN+U can choose the wrong magnetic order, or give one to a crystal that really has none."], "values": {"formation_energy_with_its_atom_put_in_its_element_eV": 3.85, "element_as": "F₂'s fitted energy", "change_of_net_moment_muB": 1.0}, "structure": {"cell": {"a": 5.494, "b": 10.118, "c": 7.601, "beta": 109.79}, "sites": [["Ca", "4e", 0.0308, 0.02, 0.2549], ["Fe", "4e", 0.3934, 0.2457, 0.6], ["F", "4e", 0.104, 0.1196, 0.5551], ["F", "4e", 0.1434, 0.1117, 0.0037], ["F", "4e", 0.3254, 0.64, 0.3615], ["F", "4e", 0.3467, 0.2023, 0.3371], ["F", "4e", 0.3867, 0.6004, 0.8089]], "relaxed_in": "r²SCAN+U (U = 2.5 eV on Fe)", "starting_structure": "a measured one from the Crystallography Open Database"}, "ground_state": {"method": "r²SCAN+U", "program": "dft", "energy_above_hull_meV_per_atom": 15, "magnetic_order": "antiferromagnetic"}, "notes_on_the_results": {"notes": ["Of the sites that DFT relaxed, the cheapest is F5.", "Relaxing moves the nearest atoms: 1 Fe by 0.08 Å outwards; 1 Ca by 0.11 Å outwards. The distances that shorten by 0.4 Å or more, to under 3.6 Å, are 1 Ca–F from 4.14 to 3.50 Å, 2 F–F from 3.57 to 3.08 Å and 1 F–F from 3.98 to 3.24 Å. One further F atom moves by 0.7 Å.", "The crystal's gap in r²SCAN+U is 3.75 eV, and the vacancy leaves 2.0 electrons in it, about 0.6 eV above the valence band, and 1.0 electrons in it, about 1.0 eV above the valence band, and 1.0 electrons in it, about 2.9 eV above the valence band. Further filled levels lie up to about 0.1 eV above the valence band.", "Taken as a simple anion's, the vacancy frees one electron. A U can hold it on single atoms, so relaxations were started with it on chosen atoms, and with none chosen. In the lowest, it goes mainly to 1 Fe at 1.9 Å from the empty site. The moment within that atom's sphere is 3.3 μB, against 4.0 in the crystal. Every start ended in that state. Other placements may be lower.", "A learned potential (PET-OMat) gave DFT its first guesses, and found no other low minimum by pushing the atoms around this vacancy. Also relaxed: F3, 0.07 eV higher (its largest move is F's 0.97 Å and its highest filled level lies about 2.9 eV above the valence band); F1, 0.50 eV higher (its largest move is F's 0.82 Å, its shortest new contact is F–F at 2.97 Å and its highest filled level lies about 3.1 eV above the valence band); F2, 0.51 eV higher (its largest move is F's 0.84 Å, its shortest new contact is F–F at 2.92 Å and its highest filled level lies about 3.0 eV above the valence band); F4, 0.92 eV higher."]}, "run_times": {"this_property": ["The learned potential PET-OMat, relaxations of a supercell with a vacancy (83 atoms, 5 defect positions): 2.3 min on 16 vCPUs (AMD EPYC).", "r²SCAN+U relaxation in a fixed cell, 16 runs (6 k-points, spin-polarised): from 54 s (84 atoms, 5 steps) to 8.8 min (83 atoms, 16 steps) on 16 vCPUs (AMD EPYC), summing to 75 min.", "r²SCAN+U single point (28 atoms, 18 k-points, spin-polarised): 40 s on 4 vCPUs (AMD EPYC).", "r²SCAN+U single point, 3 runs (spin-polarised): from 29 s (28 atoms, 48 k-points) to 1.8 min (83 atoms, 16 k-points) on 16 vCPUs (AMD EPYC), summing to 4.0 min.", "Together these used 22 vCPU-hours.", "Its runs, timed or not, include those on the perfect crystal, but not any shared ones behind its element's energy."]}}